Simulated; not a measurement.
{"formula": "BaMo3O10", "space_group": "P2_1/c", "property": "surface energy and band edges", "of": {"face": "(0 0 1)", "termination": "O, with O at 0.71 Å and Ba at 0.85 Å beneath it as cut"}, "method": {"name": "r²SCAN on a slab, with HSE06 for the band edges that are marked so", "program": "dft", "known_error": "In our tests on ten faces, ionisation energies were on average 0.4 eV off in HSE06 and 0.8 in r²SCAN, and up to 1.1 and 1.7 too low (MgO), and seven faces' affinities 0.3 and 0.4 eV off on average, and up to 0.9 and 1.2; the surface energy is untested."}, "notes": ["The cut breaks 11.2 Ba–O (2.73 to 2.89 Å) and 3.7 Mo–O (2.44 Å) bonds per nm², for the two new faces together.", "The slab is bare and stoichiometric. A learned potential (PET-OMat) chose its cut and starting positions, from which r²SCAN relaxed it, with its middle held. A reconstruction may have been missed.", "The remaining notes are on the crystal's structure and ground state.", "The gap in r²SCAN is typically 20 to 30% too narrow, by our tests."], "caution": "Some of these results are doubtful; see the notes after them.", "values": {"surface_energy_J_per_m2": 0.37, "ionisation_energy_eV": 7.05, "electron_affinity_eV": 4.29, "ionisation_energy_hse06_eV": 7.79, "electron_affinity_hse06_eV": 4.02, "gap_at_face_eV": 2.75, "tensile_surface_stress_averaged_over_directions_N_per_m": 0.4, "outer_atoms_move_out_from_slab_middle_A": {"O": -0.09}}, "structure": {"cell": {"a": 7.063, "b": 7.571, "c": 15.136, "beta": 106.34}, "sites": [["Ba", "4e", 0.1779, 0.1276, 0.3165], ["Mo", "4e", 0.2817, 0.1371, 0.6002], ["Mo", "4e", 0.3296, 0.6474, 0.6348], ["Mo", "4e", 0.3479, 0.6276, 0.4148], ["O", "4e", 0.1068, 0.1468, 0.6607], ["O", "4e", 0.111, 0.6113, 0.6617], ["O", "4e", 0.1464, 0.1297, 0.4877], ["O", "4e", 0.189, 0.6153, 0.3066], ["O", "4e", 0.1961, 0.636, 0.4909], ["O", "4e", 0.3439, 0.6127, 0.1195], ["O", "4e", 0.3663, 0.1205, 0.1149], ["O", "4e", 0.4318, 0.1128, 0.929], ["O", "4e", 0.4332, 0.6394, 0.9157], ["O", "4e", 0.4953, 0.135, 0.7577]], "relaxed_in": "r²SCAN", "starting_structure": "a calculated one from the Materials Project", "slab": {"atoms": 112, "thickness_A": 29.0, "surface_cell": {"a": 7.06, "b": 7.57, "gamma": 90.0}}}, "ground_state": {"method": "r²SCAN", "program": "dft", "energy_above_hull_meV_per_atom": 6, "magnetic_order": "none"}, "notes_on_the_results": {"notes": ["Another cut of this face, which the learned potential puts about as low or lower, wasn't calculated to the end or failed a check.", "The remaining notes are on the crystal's structure and ground state.", "The crystal's relaxation began in space group P2_1 with 56 atoms in the primitive cell, and ended within 0.03 Å of the higher symmetry of space group P2_1/c."]}, "run_times": {"this_property": ["The learned potential PET-OMat, first guess at the structure, which DFT may not use (56 atoms): 24 s on 4 vCPUs (AMD EPYC).", "The learned potential PET-OMat, screening and relaxations of candidate slabs, 4 runs: from 6.0 min (at most 128 atoms, 1 face) to 15 min (at most 200 atoms, 4 faces) on 16 vCPUs, summing to 41 min.", "r²SCAN relaxation in a fixed cell, 9 runs (cell with vacuum): from 45 s (56 atoms, 9 k-points, 9 steps) to 5.2 min (168 atoms, 6 k-points, 8 steps) on 16 vCPUs (AMD EPYC), summing to 26 min.", "r²SCAN single point, 15 runs: from 18 s (56 atoms, 18 k-points) to 2.5 min (168 atoms, 6 k-points, cell with vacuum) on 16 vCPUs (AMD EPYC), summing to 14 min.", "r²SCAN single point (56 atoms, 4 k-points, cell with vacuum): 37 s on 4 vCPUs (AMD EPYC).", "r²SCAN single point with band energies, 6 runs: from 15 s (56 atoms, 12 k-points, bands at 1 k-point) to 6.4 min (168 atoms, 6 k-points, bands at 14 k-points, cell with vacuum) on 16 vCPUs (AMD EPYC), summing to 19 min.", "HSE06 single point with band energies (56 atoms, 18 k-points, bands at 2 k-points): 83 s on 32 vCPUs (AMD EPYC).", "HSE06 single point, 3 runs (112 atoms, 2 k-points, cell with vacuum): 19 to 72 min each on 32 vCPUs, summing to 2.6 h.", "HSE06 single point (56 atoms, 4 k-points, cell with vacuum): 18 min on 16 vCPUs (AMD EPYC).", "Together these used 116 vCPU-hours.", "These runs were for 5 cuts of its faces together."]}}